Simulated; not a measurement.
{"formula": "RbGeI3", "space_group": "Pm-3m", "property": "electric field gradients and quadrupole couplings", "method": {"name": "r²SCAN+rVV10", "program": "dft", "known_error": "In our tests on 74 crystals, 83 quadrupole couplings of various elements lay typically 10% from the measured ones, and within 25% four times in five, though small ones can be far off."}, "notes": ["The gradients are for atoms at rest. Vzz is the tensor's principal value of largest size. A coupling is the size of eQVzz/h, for the isotope's tabulated quadrupole moment Q (Stone, IAEA, INDC(NDS)-0833, 2021).", "Spin–orbit coupling is left out, which can move the gradients at and beside I. In our tests it moved some heavy elements' by next to nothing, and Bi's in Bi₂Se₃ by over half.", "The remaining notes are on the crystal's structure and ground state.", "A real form can lie above another if it is made at high pressure or temperature. DFT can also misrank two forms, as r²SCAN puts rutile above anatase, and hcp Co above bcc.", "The ground state's two gaps alone don't show whether spin–orbit coupling has inverted the bands.", "With spin–orbit coupling a gap in r²SCAN+rVV10 is usually too narrow, unless the bands are inverted, so it needn't be nearer the real one than the gap without."], "caution": "The crystal's structure or ground state is in some doubt; see the notes after the results.", "values": {"sites": {"Rb": {"Vzz_1e21_V_per_m2": 0.0}, "Ge": {"Vzz_1e21_V_per_m2": 0.0}, "I": {"Vzz_1e21_V_per_m2": 48.4, "asymmetry": 0.0, "Vzz_axis": "along ⟨100⟩ (towards a neighbouring Ge)", "isotope": "127I", "quadrupole_coupling_size_MHz": 806, "highest_NQR_line_MHz": 242}}}, "structure": {"cell": {"a": 5.848}, "sites": [["Rb", "1a", 0, 0, 0], ["Ge", "1b", 0.5, 0.5, 0.5], ["I", "3c", 0, 0.5, 0.5]], "relaxed_in": "r²SCAN+rVV10", "starting_structure": "a calculated one from the Materials Project"}, "ground_state": {"method": "r²SCAN+rVV10", "program": "dft", "energy_above_hull_meV_per_atom": 41, "magnetic_order": "none"}, "notes_on_the_results": {"notes": ["Among the atoms of I, Vzz lies along 3 different directions.", "By Löwdin's projections, I's p orbital along the axis of Vzz holds 1.49 electrons, and the two across it 1.92 each on average. These counts move charge from anions to cations, so they compare only between sites with like neighbours, and to about 0.03 electron. In our tests such counts followed large changes of a gradient, but not always those of about 10%.", "The remaining notes are on the crystal's structure and ground state.", "The crystal lies 41 meV per atom above another structure of this formula, one from the Materials Project in space group P2_12_12_1.", "In r²SCAN+rVV10, a gap as narrow as this crystal's is often half the real one, or less."]}, "run_times": {"this_property": ["r²SCAN+rVV10 single point with electric field gradients (5 atoms, 256 k-points): 7 s on 4 vCPUs (AMD EPYC).", "r²SCAN+rVV10 single point (5 atoms, 256 k-points): 9 s on 4 vCPUs (AMD EPYC).", "Together these used 64 vCPU-seconds."]}}